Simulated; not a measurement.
{"reaction": "[Ge(OH)₆]²⁻ + C₆H₆O₃ ⇌ [Ge(C₆H₅O₃)(OH)₅]²⁻ + H₂O", "what": "Exchange of hydroxide, oxide or water for C₆H₆O₃, to give Ge(IV) with 1 × maltolate, at a net charge of −2", "ligand": {"name": "maltolate", "as_a_neutral_molecule": "C₆H₆O₃", "SMILES_without_its_movable_protons,_and_with_its_donors_numbered": "Cc1occc(=[O:1])c1[O-:2]"}, "about": "An equilibrium in water at 25 °C and infinite dilution, of the sort that decides what wet etches, cleans and polishes dissolve and keep in solution. A complex here has one central atom, and is given in its lowest form found, with whatever number of bound waters that has. Ions and ligands are crossed to fill series, so many of these species would really precipitate, polymerise or react further, or form too slowly to be seen, and none of that is considered.", "series": ["Exchange of hydroxide, oxide or water for C₆H₆O₃, to give M(IV) with 1 × maltolate, at a net charge of −2", "Exchange of hydroxide, oxide or water for L, with a charge of 0, to give Ge(IV) with 1 × L, at a net charge of −2", "Exchange of hydroxide, oxide or water for C₆H₆O₃, to give Ge(IV) with n × maltolate, at a net charge of −2", "Exchange of hydroxide, oxide or water for C₆H₆O₃, to give Ge(IV) with 1 × maltolate, at a net charge of q"], "method": {"solvent": "There are two models of the water, both inside a continuum. The fuller one gives each solute 12 explicit outer waters, beyond any that are bound to its centre. The other has no outer waters. The continuum has no hydrogen bonds, and hydrates small or highly charged ions too weakly, so without outer waters a reaction that neutralises charge is often too favourable by many powers of ten.", "structures": "The learned potential OrbMol-v2, with a cheap continuum and corrections from DFT, searched the number of bound waters, the donors, the protons' places, the shape and the conformation. The lowest forms were then relaxed in B3LYP-D4 by PySCF, in C-PCM water with SMD's radii, with def2-SVP on H to F, def2-TZVP on heavier atoms (less the main groups' f functions), and diffuse functions on N, chalcogens and halogens. They were ranked by their free energy in ωB97M-V, the main method, less 8 kJ/mol for each bound water, which is our estimate of its gain from outer waters. The lowest was given outer waters, as were any close second and any likely form with one or two more bound waters, which may last only among outer ones. The lowest of those was then taken, by that method and the potential's vibrations, or by DFT's own where those were in doubt. It's used in every method. The model with no outer waters uses the form from which that cluster was begun, which needn't be its own lowest. Except under its clusters, a species is described below as it is with no outer waters.", "outer_waters": "The learned potential searched about 250 arrangements of the outer waters on that form, and B3LYP-D4 relaxed the whole of the likeliest cluster in which the solute keeps its protons and ligands. Its vibrations are from one-sided differences of DFT's forces, less the potential's estimate of their anharmonic error. A solute X has the chemical potential of X(H₂O)₁₂, less that of (H₂O)₁₂ at a twelfth of the liquid's concentration. One minimum so stands for the liquid's many arrangements. Bound waters may come off as it relaxes, which leaves more than 12 outer ones, and those further ones are subtracted at water's own chemical potential. The solute's conformation isn't searched again among the waters, so it may keep an inner hydrogen bond that they would really open. A free ligand, or an ion with only water's ligands, usually has the mean of two or three independent searches. Any CCSD(T) value with outer waters is ωB97M-V's, plus what CCSD(T) changes in the reaction without them, in which each proton is for this counted as H₃O⁺ less H₂O. There is none if a species has another form among the waters.", "free_energies": "All methods share the terms for nuclear motion: a rigid rotor with B3LYP-D4's unscaled harmonic vibrations, from differences of its forces, with Grimme's free-rotor entropy for modes under about 100 cm⁻¹. Small imaginary wavenumbers, which waters' nearly free turns often give, count as real. The terms include the spin's multiplicity and the symmetry number, which for a complex and its clusters is that of its donors on the nearest ideal polyhedron, halved if it's chiral and its ligand isn't. A linear complex has the whole molecule's, if that is larger. Other forms, conformers and orbital degeneracy aren't counted. Solutes are at 1 mol/L, and water is the pure liquid.", "energies": "Final energies are single points by PySCF, in the def2-TZVPD basis with density fitting, in SMD's continuum of water at 25 °C, with SMD18's radii for Br and I and at least 2 Å for each metal. Elements past Kr have def2's scalar-relativistic core potentials, and there is no other relativity, no spin–orbit coupling and no counterpoise correction. The second continuum is C-PCM, with 1.2 times the van der Waals radii (1.32 Å for H, and at least 2.4 Å for metals) and no surface tensions. The values in a vacuum are on the same structures. There most ions with two or more negative charges don't bind their last electrons, which only the basis holds in.", "water": "With outer waters, a water molecule's chemical potential is the step from (H₂O)₁₂ to (H₂O)₁₃, by the means of about 16 searches of each. Without them, it's that of one molecule in the continuum, at 55.34 mol/L.", "properties": "Charges, spins and Wiberg's bond orders are of ωB97M-V's orbitals in SMD, in intrinsic atomic orbitals that are built on the free atoms' Hartree–Fock orbitals. The frontier levels are that calculation's too, where the lowest empty one is often a diffuse state, and the dipole is about the centre of mass.", "tests": "Of 464 species that were searched again with twice the starts, 13 came out over 14 kJ/mol lower with outer waters, which is 2.5 powers of ten in a constant, and 13 as much higher. The largest fall was 25 kJ/mol. Of 925 searches of outer waters on ions that had several, 1 ended over 25 kJ/mol above their middle one, or the lower of two. Such a stray is left out, but wouldn't be noticed in a complex with a ligand, which nearly always has only one. In 189 reactions with no outer waters, ωB97M-V/def2-QZVPPD was 2.9 kJ/mol from the main method on average (4.2% of their free energies' mean size). In 189 reactions with no outer waters, ωB97M-V by Psi4 was 0.9 kJ/mol from the main method on average (1.3% of their free energies' mean size).", "runs": "The runs below include those on rival forms, whose warnings needn't apply to the forms that are used."}, "results": [{"model": "with 12 outer waters", "equation": "[Ge(OH)₆]²⁻ + C₆H₆O₃ ⇌ [Ge(C₆H₅O₃)(OH)₅]²⁻ + H₂O", "known_error": "We found too few measured constants of this sort to check it. As a rough guide, this is the check of our binding constants. Against 553 binding constants that were measured, or follow from measured constants, ωB97M-V's values with 12 outer waters were 2.5 powers of ten off on average (50% of their mean size), with a mean error of +1.8.", "scatter": "Independent searches of one solute's outer waters scatter by about 6 kJ/mol, which here is a standard deviation of about 1.3 in the value.", "log₁₀ K of exchange": {"ωB97M-V": 3.6, "PBE0-D3(BJ)": 3.8, "r²SCAN-D4": 3.3}, "agreement": "The 3 methods agree in sign, and span 0.5, or 14% of ωB97M-V's value. They share the structures and the model of the water, whose errors aren't in that spread."}, {"model": "with no outer waters", "equation": "[Ge(OH)₆]²⁻ + C₆H₆O₃ ⇌ [Ge(C₆H₅O₃)(OH)₅]²⁻ + H₂O", "known_error": "We found too few measured constants of this sort to check it. As a rough guide, this is the check of our binding constants. Against 553 binding constants that were measured, or follow from measured constants, ωB97M-V's values with no outer waters were 9.3 powers of ten off on average (185% of their mean size), with a mean error of +9.3.", "log₁₀ K of exchange": {"ωB97M-V": 2.0, "PBE0-D3(BJ)": 1.7, "r²SCAN-D4": 2.3, "LC-ωPBE-D3(BJ)": 1.4}, "agreement": "The 4 methods agree in sign, and span 0.9, or 45% of ωB97M-V's value. They share the structures and the model of the water, whose errors aren't in that spread.", "in_another_continuum": {"ωB97M-V in C-PCM": 1.9}}], "free_energy's_parts_kJ_per_mol": {"ωB97M-V energy in a vacuum": -65.3, "ωB97M-V SMD solvation": 35.7, "B3LYP-D4 nuclear motion, with spin and symmetry": 18.4, "total with no outer waters": -11.2, "ωB97M-V change to the model with outer waters": -9.2, "total with 12 outer waters": -20.4}, "species": [{"species": "[Ge(OH)₆]²⁻", "spin": "singlet", "coordination_number": 6, "shape": "octahedral", "bonds_to_the_centre": [{"donor": "OH", "B3LYP-D4_lengths_Å": [1.923, 1.923, 1.924, 1.924, 1.924, 1.924], "ωB97M-V_bond_orders": [0.54, 0.54, 0.54, 0.54, 0.54, 0.54]}], "ωB97M-V_charges_e": {"Ge": 1.64, "OH, on average": -0.61}, "most_positive_proton": {"on": "O", "ωB97M-V_charge_e": 0.369, "B3LYP-D4_bond_length_Å": 0.968}, "ωB97M-V_levels_eV": {"highest filled": -9.726, "lowest empty": 0.835}, "ωB97M-V_dipole_D": 0.03, "ωB97M-V_SMD_solvation_energy_kJ_per_mol": -951.3, "B3LYP-D4_zero_point_energy_kJ_per_mol": 206.8, "B3LYP-D4_symmetric_stretch_of_the_bonds_to_the_centre_cm⁻¹": 544, "symmetry_number": 24, "searched": {"relaxations by the learned potential": 264, "constitutions ranked by DFT": 7, "forms that DFT began to relax": 6}, "its_clusters_with_outer_waters": [{"hydrogen_bonds_given_to_the_outer_waters": 4, "hydrogen_bonds_taken_from_them": 10, "ωB97M-V_charge_on_them_e": -0.78, "B3LYP-D4_bonds_to_the_centre_Å": {"OH": [1.905, 1.908, 1.915, 1.922, 1.926, 1.935]}, "ωB97M-V_chemical_potential_less_that_with_no_outer_waters_kJ_per_mol": -42.0}, {"hydrogen_bonds_given_to_the_outer_waters": 4, "hydrogen_bonds_taken_from_them": 10, "ωB97M-V_charge_on_them_e": -0.8, "B3LYP-D4_bonds_to_the_centre_Å": {"OH": [1.906, 1.907, 1.912, 1.922, 1.925, 1.933]}, "ωB97M-V_chemical_potential_less_that_with_no_outer_waters_kJ_per_mol": -44.6}, {"hydrogen_bonds_given_to_the_outer_waters": 2, "hydrogen_bonds_taken_from_them": 10, "ωB97M-V_charge_on_them_e": -0.8, "B3LYP-D4_bonds_to_the_centre_Å": {"OH": [1.903, 1.911, 1.911, 1.919, 1.929, 1.93]}, "ωB97M-V_chemical_potential_less_that_with_no_outer_waters_kJ_per_mol": -47.6}]}, {"species": "C₆H₆O₃", "spin": "singlet", "the_ligands'_movable_protons_are_on": {"phenolic O": 1}, "most_positive_proton": {"on": "O", "ωB97M-V_charge_e": 0.414, "B3LYP-D4_bond_length_Å": 0.978}, "ωB97M-V_most_negative_donor's_charge_e": -0.65, "ωB97M-V_levels_eV": {"highest filled": -8.84, "lowest empty": 0.68}, "ωB97M-V_dipole_D": 6.13, "ωB97M-V_SMD_solvation_energy_kJ_per_mol": -30.5, "B3LYP-D4_zero_point_energy_kJ_per_mol": 293.5, "symmetry_number": 1, "searched": {"relaxations by the learned potential": 132, "constitutions ranked by DFT": 2, "forms that DFT began to relax": 2}, "its_clusters_with_outer_waters": [{"hydrogen_bonds_given_to_the_outer_waters": 1, "hydrogen_bonds_taken_from_them": 3, "ωB97M-V_charge_on_them_e": -0.08, "ωB97M-V_chemical_potential_less_that_with_no_outer_waters_kJ_per_mol": 12.6}, {"hydrogen_bonds_given_to_the_outer_waters": 1, "hydrogen_bonds_taken_from_them": 4, "ωB97M-V_charge_on_them_e": -0.12, "ωB97M-V_chemical_potential_less_that_with_no_outer_waters_kJ_per_mol": 14.4}, {"hydrogen_bonds_given_to_the_outer_waters": 1, "hydrogen_bonds_taken_from_them": 3, "ωB97M-V_charge_on_them_e": -0.07, "ωB97M-V_chemical_potential_less_that_with_no_outer_waters_kJ_per_mol": 21.1}]}, {"species": "[Ge(C₆H₅O₃)(OH)₅]²⁻", "spin": "singlet", "coordination_number": 6, "shape": "octahedral", "opposite_each_other": ["OH and OH", "OH and OH", "OH and phenolic O of C₆H₅O₃"], "bonds_to_the_centre": [{"donor": "phenolic O of C₆H₅O₃", "B3LYP-D4_lengths_Å": [2.029], "ωB97M-V_bond_orders": [0.41]}, {"donor": "OH", "B3LYP-D4_lengths_Å": [1.881, 1.901, 1.909, 1.912, 1.926], "ωB97M-V_bond_orders": [0.6, 0.56, 0.56, 0.56, 0.54]}], "ωB97M-V_charges_e": {"Ge": 1.64, "C₆H₅O₃": -0.64, "OH, on average": -0.6}, "most_positive_proton": {"on": "O", "ωB97M-V_charge_e": 0.372, "B3LYP-D4_bond_length_Å": 0.967}, "ωB97M-V_levels_eV": {"highest filled": -8.122, "lowest empty": 0.87}, "ωB97M-V_dipole_D": 20.53, "ωB97M-V_SMD_solvation_energy_kJ_per_mol": -915.2, "B3LYP-D4_zero_point_energy_kJ_per_mol": 441.6, "symmetry_number": 4, "searched": {"relaxations by the learned potential": 176, "constitutions ranked by DFT": 9, "forms that DFT began to relax": 9}, "B3LYP-D4_harmonic_wavenumbers_cm⁻¹": "23 58 78 102 119 156 159 191 200 210 214 224 240 263 272 280 293 297 317 320 334 376 397 414 464 508 514 522 528 546 554 560 569 582 720 774 835 844 846 849 863 867 927 964 1032 1057 1071 1097 1212 1250 1298 1366 1405 1412 1425 1475 1553 1614 1646 3030 3102 3169 3213 3242 3547 3805 3808 3809 3812", "B3LYP-D4_atoms_Å": "Ge 0.000 0.000 0.000; C -3.876 -1.587 0.872; C -3.740 -1.077 -0.520; O -4.636 -1.645 -1.376; C -4.669 -1.307 -2.669; C -3.834 -0.375 -3.191; C -2.863 0.286 -2.357; O -2.084 1.173 -2.800; C -2.834 -0.129 -0.950; O -1.977 0.441 -0.115; H -3.422 -2.588 0.971; H -4.940 -1.673 1.141; H -3.375 -0.915 1.577; H -5.433 -1.854 -3.223; H -3.900 -0.122 -4.251; O 0.350 1.229 -1.380; O 0.116 1.408 1.272; O -0.502 -1.236 1.389; O -0.194 -1.387 -1.302; O 1.855 -0.378 0.243; H -0.481 1.318 -1.890; H -0.083 1.024 2.137; H 0.325 -1.627 1.704; H -0.556 -2.157 -0.840; H 2.089 -1.074 -0.388", "its_clusters_with_outer_waters": [{"hydrogen_bonds_given_to_the_outer_waters": 3, "hydrogen_bonds_taken_from_them": 10, "ωB97M-V_charge_on_them_e": -0.76, "B3LYP-D4_bonds_to_the_centre_Å": {"phenolic O of C₆H₅O₃": [1.966], "OH": [1.876, 1.912, 1.914, 1.916, 1.931]}, "ωB97M-V_chemical_potential_less_that_with_no_outer_waters_kJ_per_mol": -47.0}], "the_first_cluster's_B3LYP-D4_atoms_Å": "Ge 0.000 0.000 0.000; C -3.832 -1.469 0.062; C -3.737 -0.284 -0.829; O -4.725 -0.245 -1.761; C -4.803 0.747 -2.652; C -3.911 1.770 -2.669; C -2.831 1.808 -1.720; O -1.969 2.733 -1.716; C -2.775 0.703 -0.764; O -1.832 0.691 0.172; H -3.569 -2.387 -0.490; H -4.862 -1.585 0.433; H -3.147 -1.367 0.910; H -5.647 0.632 -3.333; H -4.009 2.563 -3.411; O 0.368 1.142 -1.442; O 0.506 1.339 1.273; O -0.440 -1.175 1.468; O -0.569 -1.339 -1.240; O 1.808 -0.628 -0.040; H -0.361 1.782 -1.551; H 0.070 1.147 2.118; H 0.384 -1.459 1.896; H -0.989 -2.079 -0.772; H 1.927 -1.222 -0.802; O -0.532 3.729 0.468; H -1.097 3.436 -0.281; H -0.171 2.871 0.814; O -1.639 0.168 3.467; H -1.239 -0.382 2.739; H -1.235 -0.169 4.279; O -1.644 -1.076 -3.687; H -2.256 -0.326 -3.679; H -1.279 -1.118 -2.762; O 2.664 2.412 -1.921; H 1.805 1.924 -1.768; H 3.286 1.953 -1.316; O 2.392 -2.352 1.870; H 2.270 -1.648 1.166; H 3.292 -2.238 2.210; O 2.729 2.814 1.770; H 2.593 3.544 1.130; H 1.925 2.247 1.630; O 4.017 0.954 0.112; H 3.232 0.348 0.057; H 3.723 1.633 0.761; O 1.589 -4.365 0.215; H 2.011 -5.222 0.372; H 1.984 -3.740 0.874; O 1.581 -2.761 -2.129; H 1.650 -3.409 -1.397; H 0.746 -2.271 -1.921; O 1.950 4.570 -0.368; H 1.016 4.338 -0.129; H 2.232 3.848 -0.986; O -1.143 -3.681 0.645; H -0.245 -4.041 0.488; H -0.964 -2.789 1.034; O 2.160 7.062 -1.474; H 2.092 6.161 -1.066; H 2.791 7.538 -0.913"}], "run_times": ["a search by a learned potential (OrbMol-v2, with a cheap continuum), with single points by B3LYP-D4 in C-PCM water in PySCF, 3 runs (3 to 15 atoms): 18 to 154 s each on 8 vCPUs (AMD EPYC).", "relaxation of the likeliest forms by B3LYP-D4 in C-PCM water, in PySCF, 2 runs (13 to 25 atoms): 127 to 834 s each on 8 vCPUs (AMD EPYC, Intel Xeon).", "a search by a learned potential (OrbMol-v2, with a cheap continuum), with single points and forces by B3LYP-D4 in C-PCM water in PySCF, 2 runs (13 to 25 atoms): 103 to 749 s each on 8 vCPUs (AMD EPYC, Intel Xeon).", "relaxation of the likeliest forms by B3LYP-D4 in C-PCM water, in PySCF, 2 runs (3 to 15 atoms): 17 to 198 s each on 4 vCPUs (AMD EPYC, Intel Xeon).", "vibrations by B3LYP-D4 in C-PCM water, in PySCF (3 atoms): 5 s on 4 vCPUs (AMD EPYC).", "def2-TZVPD single points in PySCF, in four functionals in SMD water, and in ωB97M-V also in C-PCM and a vacuum, 6 runs (3 to 15 atoms): 11 to 247 s each on 4 vCPUs (AMD EPYC, Intel Xeon).", "vibrations by B3LYP-D4 in C-PCM water, in PySCF, 3 runs (13 to 25 atoms): 119 to 936 s each on 16 vCPUs (AMD EPYC, Intel Xeon).", "a search of outer waters by a learned potential (OrbMol-v2, with a cheap continuum), 7 runs (49 to 61 atoms): 520 to 1,606 s each on 32 vCPUs (AMD EPYC, Intel Xeon).", "relaxation with outer waters by B3LYP-D4 in C-PCM water, in PySCF, 6 runs (49 to 51 atoms): 577 to 950 s each on 16 vCPUs (AMD EPYC, Intel Xeon).", "vibrations with outer waters by B3LYP-D4 in C-PCM water, in PySCF, 15 runs (49 to 61 atoms): 1,224 to 4,466 s each on 32 vCPUs (AMD EPYC, Intel Xeon).", "def2-TZVPD single points in PySCF, in three functionals in SMD water, 6 runs (49 to 51 atoms): 941 to 1,669 s each on 16 vCPUs (AMD EPYC, Intel Xeon).", "def2-TZVPD single points in PySCF, in four functionals in SMD water, and in ωB97M-V also in C-PCM and a vacuum, 3 runs (25 atoms): 974 to 1,321 s each on 8 vCPUs (AMD EPYC).", "relaxation with outer waters by B3LYP-D4 in C-PCM water, in PySCF (61 atoms): 1,184 s on 32 vCPUs (AMD EPYC).", "def2-TZVPD single points in PySCF, in three functionals in SMD water (61 atoms): 1,716 s on 32 vCPUs (AMD EPYC)."]}